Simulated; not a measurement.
{"material": "amorphous SiO₂/largely crystalline HfO₂ with an oxide layer of 75% Al and 25% Lu", "family": "dipole layers between amorphous silica and largely crystalline hafnia", "design": {"dopant": "Al", "codopant": "Lu", "share": 25}, "added_cations_1e14_per_cm2": {"Al": 5.44, "Lu": 1.81}, "method": "Learned potentials made this structure. NEP89 quenched the two films, and PET-MAD relaxed them, and then, with every mass set to 25 u, melted the middle of the stack at 5000 K, held it at 3200 K for 4.5 ps, cooled it to 1400 K in 9 ps and then to 100 K, and relaxed it. r²SCAN at 500 eV (PAW, Γ point, dipole correction) then relaxed it for up to 12 steps, towards 0.12 eV/Å. Atoms tagged 0 stayed where the potentials put them, and those tagged 2 moved as one body. The undoped stacks' and crystalline oxides' values were calculated beforehand in the DFT code, with the same PAW files. A threshold shift is the vacuum step of a blank, which is the same stack with a layer of HfO₂, less this stack's.", "check_against_measurements": "This method missed its check: for six elements, differences between mean shifts were 0.32 V off, where 0.25 was allowed and predicting no change gives 0.44. That supports a large change's direction, and not its size. The other quantities are unchecked. Measured with Al alone, in other stacks: +40 mV for each 10¹⁴/cm² (Suarez-Segovia et al., IEEE Electron Device Letters), and +0.12 V for 0.56 nm of its oxide (Zheng et al., IEEE Transactions on Electron Devices, 2022). No measured shift was compared for Lu.", "limits": "There is no silicon channel, gate metal or fixed charge, and the layer was put at the interface by hand. The potentials have no explicit long-range electrostatics. PET-MAD's energies favour large dipoles more than r²SCAN's do, so it probably exaggerates differences between layers. The slab's free faces can set its gap. The melt's height is fixed by an assumed volume for each oxide, which the added thickness mostly repeats.", "note": "This is one small glass. Its step scatters from glass to glass by 0.6 to 1.2 V, depending on the layer, so only the mean of many is a prediction. A state's shares are as the DFT code divides it among the atoms, and another division would give other shares.", "zero_of_the_shifts": "The blank only adds HfO₂ to HfO₂, which should shift nothing, yet its vacuum step lies 0.26 ± 0.05 V from that of the stack with no layer, for an unknown cause. So the zero of these shifts is unsure by about that much, and those from the blank were mostly more negative than the measured ones. This layer's mean shift is negative from the blank and positive from the stack with no layer, so the calculation doesn't show which way it moves a threshold.", "threshold_shift_of_all_cells_V": {"mean": -0.041, "standard_error": 0.077, "cells": 127, "mean_from_the_stack_with_no_layer": 0.223}, "r2SCAN": {"vacuum_step_hafnia_less_silica_eV": -1.348, "slab_gap_eV": 3.935, "highest_filled_state_shares": {"O": 0.95, "Si": 0.01, "Hf": 0.01, "Lu": 0.01, "Al": 0.03}, "lowest_empty_state_shares": {"O": 0.42, "Si": 0.0, "Hf": 0.56, "Lu": 0.01, "Al": 0.01}, "threshold_shift_V": 0.379, "largest_force_left_eV_per_angstrom": 0.073, "dopants": {"Al": {"effective_coordination_number": 4.05, "oxygen_bond_angstrom": 1.79, "share_of_its_oxygens_on_Si": 0.22, "share_of_its_oxygens_on_Hf": 0.83}, "Lu": {"effective_coordination_number": 5.67, "oxygen_bond_angstrom": 2.226, "share_of_its_oxygens_on_Si": 0.08, "share_of_its_oxygens_on_Hf": 1.0}}, "Si_O_Si_bridges": 43, "oxygens_on_one_Si": 10, "O_O_bonds": 0}, "structure_from_the_learned_potentials": {"cell_angstrom": [10.5, 10.5, 29.0], "elements": "O O O Si O O Si O O Si Si Si O O Si Si O Si O Si O Si Si Si O O Si O Si O O O Si Si O O Si O O Si O O Si O O O O O O O O O O Si O Si Si O O Si O O O O O O O O Si O O O O Hf Hf O O O O O O O O Hf Hf O O Hf O O O Hf O O O O Hf Hf O O O O Hf O Hf O O O Hf O Hf Hf O O O O O Hf Hf Hf O O O Hf Hf O O Hf O Hf O O O Hf O Hf O O O O Hf O Hf O Lu Al O O Al Lu O Al Al O O O O O Al O O O Al O", "tags": "01101111001111000100001000001101110101111011110100001100111001111000101021211221222121121211111111222211122221221211122112212211122222112112221111111111111111111111", "positions_angstrom": [[9.99, 1.163, 5.491], [5.126, 3.714, 12.655], [2.643, 2.782, 13.375], [6.334, 0.602, 7.281], [10.288, 8.326, 9.428], [6.631, 7.73, 12.3], [7.557, 6.626, 11.641], [2.406, 10.325, 11.063], [8.33, 4.993, 7.984], [7.31, 4.896, 9.248], [0.599, 1.818, 9.314], [5.555, 9.657, 9.322], [0.078, 0.721, 10.435], [0.46, 3.104, 10.258], [10.016, 8.405, 7.872], [2.273, 7.023, 7.101], [2.165, 5.665, 6.203], [5.166, 8.38, 12.079], [5.89, 4.426, 8.567], [10.462, 2.546, 6.28], [2.137, 4.033, 8.273], [7.879, 7.685, 6.058], [2.634, 6.403, 11.837], [8.198, 4.75, 6.367], [9.816, 9.944, 7.371], [5.176, 10.099, 6.729], [4.969, 8.501, 6.951], [7.59, 0.715, 6.263], [6.805, 6.127, 14.545], [5.587, 9.39, 10.889], [8.616, 7.689, 7.495], [3.985, 7.325, 11.72], [10.403, 7.842, 10.943], [0.859, 10.417, 11.639], [2.608, 6.528, 8.626], [6.898, 6.115, 10.248], [9.007, 10.452, 6.046], [0.307, 5.472, 9.608], [2.706, 5.139, 10.786], [10.008, 4.359, 10.534], [0.201, 7.671, 15.005], [3.49, 7.952, 6.507], [4.584, 8.34, 14.885], [10.352, 9.165, 11.841], [8.405, 4.1, 10.222], [6.736, 4.56, 15.034], [8.546, 9.016, 5.294], [1.351, 7.254, 11.307], [6.987, 0.029, 8.646], [0.841, 7.789, 7.15], [8.214, 6.169, 5.524], [1.482, 3.083, 5.92], [4.646, 1.356, 13.293], [3.952, 2.634, 12.418], [6.249, 7.796, 6.213], [5.566, 3.624, 7.168], [1.933, 5.241, 9.354], [4.854, 9.119, 13.47], [2.106, 1.367, 8.965], [2.477, 4.132, 6.688], [10.492, 2.224, 7.863], [7.561, 5.644, 12.985], [2.085, 0.874, 15.645], [4.357, 0.234, 9.205], [5.322, 6.838, 14.627], [5.664, 2.043, 7.481], [4.088, 3.887, 6.54], [4.992, 8.235, 8.54], [3.175, 0.885, 10.067], [6.736, 4.058, 6.12], [9.077, 7.022, 11.349], [9.41, 3.754, 5.937], [3.648, 0.47, 21.692], [8.896, 0.384, 19.596], [2.235, 5.726, 22.177], [2.105, 7.705, 18.227], [2.569, 9.292, 20.163], [8.856, 2.228, 23.656], [8.858, 9.224, 23.658], [2.398, 5.692, 19.983], [1.12, 0.477, 21.892], [6.371, 3.978, 21.892], [0.798, 9.228, 23.704], [0.836, 5.815, 14.676], [10.152, 0.476, 23.284], [10.056, 2.042, 16.576], [9.719, 9.751, 15.891], [2.236, 9.226, 22.177], [10.357, 1.756, 19.237], [8.857, 5.728, 23.659], [4.67, 2.348, 15.527], [9.754, 3.74, 19.752], [1.53, 5.369, 16.398], [4.965, 9.12, 19.233], [7.596, 1.737, 15.479], [6.31, 3.411, 17.442], [1.021, 5.994, 18.233], [6.282, 9.541, 17.812], [8.899, 7.471, 21.699], [3.606, 9.224, 23.65], [8.9, 0.472, 21.701], [0.798, 2.228, 23.705], [6.222, 2.664, 14.037], [2.473, 2.073, 20.097], [1.232, 9.62, 14.92], [6.372, 0.479, 21.891], [3.646, 3.974, 21.694], [1.118, 3.976, 21.889], [4.899, 7.476, 23.279], [10.144, 5.813, 19.774], [7.488, 9.228, 22.184], [2.234, 2.228, 22.176], [7.686, 9.217, 20.041], [6.046, 2.227, 23.705], [4.858, 5.282, 19.166], [3.208, 2.888, 17.674], [7.866, 2.35, 20.084], [4.899, 0.476, 23.277], [10.152, 3.976, 23.283], [1.278, 2.006, 17.667], [1.046, 3.884, 18.637], [1.121, 7.476, 21.891], [6.373, 7.478, 21.893], [3.346, 3.871, 19.516], [4.899, 3.976, 23.278], [6.046, 5.726, 23.706], [7.46, 5.843, 20.029], [6.54, 4.013, 19.287], [7.768, 8.138, 17.648], [7.486, 2.228, 22.183], [3.604, 2.225, 23.647], [3.606, 5.728, 23.648], [0.799, 5.726, 23.703], [10.152, 7.476, 23.283], [7.954, 0.361, 17.8], [8.732, 7.394, 19.37], [3.648, 7.472, 21.692], [9.906, 7.025, 17.573], [10.19, 9.253, 19.287], [8.897, 3.975, 21.701], [7.487, 5.727, 22.186], [6.046, 9.229, 23.705], [3.75, 0.488, 19.524], [8.56, 4.162, 18.304], [3.884, 7.296, 19.561], [8.837, 4.282, 13.2], [2.292, 5.946, 13.336], [9.659, 4.63, 14.74], [9.121, 7.93, 16.204], [8.344, 3.626, 16.282], [7.945, 7.015, 15.222], [1.391, 9.192, 18.875], [3.301, 1.703, 14.619], [7.913, 2.86, 13.087], [5.357, 8.98, 16.156], [1.107, 0.147, 13.25], [2.062, 0.206, 18.218], [10.102, 4.689, 12.102], [8.836, 0.762, 16.274], [5.032, 0.752, 17.919], [3.697, 2.174, 10.889], [5.003, 2.664, 19.674], [4.898, 2.381, 17.241], [2.949, 8.53, 15.048]]}, "structure_after_r2SCAN": {"cell_angstrom": [10.5, 10.5, 29.0], "elements": "O O O Si O O Si O O Si Si Si O O Si Si O Si O Si O Si Si Si O O Si O Si O O O Si Si O O Si O O Si O O Si O O O O O O O O O O Si O Si Si O O Si O O O O O O O O Si O O O O Hf Hf O O O O O O O O Hf Hf O O Hf O O O Hf O O O O Hf Hf O O O O Hf O Hf O O O Hf O Hf Hf O O O O O Hf Hf Hf O O O Hf Hf O O Hf O Hf O O O Hf O Hf O O O O Hf O Hf O Lu Al O O Al Lu O Al Al O O O O O Al O O O Al O", "tags": "01101111001111000100001000001101110101111011110100001100111001111000101021211221222121121211111111222211122221221211122112212211122222112112221111111111111111111111", "positions_angstrom": [[9.99, 1.163, 5.491], [5.183, 3.637, 12.628], [2.71, 2.762, 13.445], [6.334, 0.602, 7.281], [10.296, 8.314, 9.425], [6.71, 7.698, 12.31], [7.612, 6.586, 11.636], [2.404, 10.264, 11.03], [8.33, 4.993, 7.984], [7.31, 4.896, 9.248], [0.606, 1.798, 9.308], [5.577, 9.647, 9.33], [0.09, 0.709, 10.444], [0.471, 3.089, 10.242], [10.016, 8.405, 7.872], [2.273, 7.023, 7.101], [2.165, 5.665, 6.203], [5.244, 8.342, 12.081], [5.89, 4.426, 8.567], [10.462, 2.546, 6.28], [2.137, 4.033, 8.273], [7.879, 7.685, 6.058], [2.69, 6.399, 11.815], [8.198, 4.75, 6.367], [9.816, 9.944, 7.371], [5.176, 10.099, 6.729], [4.969, 8.501, 6.951], [7.59, 0.715, 6.263], [6.887, 6.031, 14.527], [5.656, 9.354, 10.891], [8.616, 7.689, 7.495], [4.053, 7.304, 11.708], [10.439, 7.816, 10.934], [0.871, 10.377, 11.633], [2.608, 6.528, 8.626], [6.917, 6.119, 10.243], [9.007, 10.452, 6.046], [0.324, 5.467, 9.616], [2.742, 5.133, 10.769], [10.026, 4.346, 10.53], [0.297, 7.556, 14.966], [3.49, 7.952, 6.507], [4.683, 8.258, 14.89], [10.347, 9.138, 11.829], [8.418, 4.108, 10.221], [6.821, 4.454, 14.984], [8.546, 9.016, 5.294], [1.406, 7.264, 11.296], [6.987, 0.029, 8.646], [0.841, 7.789, 7.15], [8.214, 6.169, 5.524], [1.482, 3.083, 5.92], [4.666, 1.28, 13.24], [3.968, 2.591, 12.425], [6.249, 7.796, 6.213], [5.566, 3.624, 7.168], [1.947, 5.238, 9.354], [4.952, 9.06, 13.487], [2.107, 1.334, 8.947], [2.477, 4.132, 6.688], [10.492, 2.224, 7.863], [7.616, 5.575, 12.957], [2.175, 0.783, 15.632], [4.382, 0.228, 9.242], [5.408, 6.752, 14.62], [5.664, 2.043, 7.481], [4.088, 3.887, 6.54], [4.992, 8.235, 8.54], [3.164, 0.855, 10.067], [6.736, 4.058, 6.12], [9.134, 6.959, 11.335], [9.41, 3.754, 5.937], [3.84, 0.384, 21.661], [9.068, 0.306, 19.563], [2.427, 5.641, 22.146], [2.26, 7.618, 18.196], [2.742, 9.206, 20.128], [9.048, 2.142, 23.625], [9.05, 9.138, 23.627], [2.565, 5.605, 19.946], [1.312, 0.391, 21.86], [6.563, 3.892, 21.861], [0.99, 9.142, 23.672], [0.897, 5.694, 14.617], [10.344, 0.39, 23.253], [10.173, 1.945, 16.563], [9.831, 9.646, 15.862], [2.428, 9.141, 22.146], [10.532, 1.665, 19.206], [9.049, 5.642, 23.628], [4.802, 2.208, 15.499], [9.92, 3.666, 19.712], [1.607, 5.263, 16.331], [5.147, 9.032, 19.23], [7.718, 1.625, 15.426], [6.452, 3.318, 17.413], [1.174, 5.909, 18.181], [6.432, 9.456, 17.796], [9.091, 7.385, 21.668], [3.798, 9.139, 23.619], [9.092, 0.386, 21.67], [0.99, 2.142, 23.674], [6.298, 2.563, 13.975], [2.642, 1.992, 20.071], [1.318, 9.534, 14.9], [6.564, 0.393, 21.86], [3.838, 3.888, 21.663], [1.31, 3.891, 21.858], [5.091, 7.391, 23.248], [10.317, 5.73, 19.732], [7.68, 9.142, 22.153], [2.426, 2.142, 22.145], [7.87, 9.134, 20.01], [6.238, 2.141, 23.674], [5.028, 5.192, 19.131], [3.373, 2.788, 17.649], [8.044, 2.262, 20.054], [5.091, 0.39, 23.246], [10.344, 3.89, 23.252], [1.42, 1.92, 17.63], [1.207, 3.803, 18.592], [1.313, 7.39, 21.86], [6.565, 7.392, 21.862], [3.514, 3.786, 19.485], [5.091, 3.891, 23.247], [6.238, 5.64, 23.675], [7.638, 5.753, 20.002], [6.701, 3.927, 19.261], [7.917, 8.045, 17.612], [7.678, 2.142, 22.152], [3.796, 2.139, 23.616], [3.798, 5.642, 23.617], [0.991, 5.64, 23.672], [10.344, 7.39, 23.252], [8.104, 0.278, 17.774], [8.9, 7.314, 19.333], [3.84, 7.387, 21.661], [10.054, 6.938, 17.538], [10.364, 9.172, 19.246], [9.089, 3.889, 21.67], [7.679, 5.642, 22.154], [6.238, 9.143, 23.674], [3.916, 0.413, 19.497], [8.718, 4.077, 18.272], [4.053, 7.202, 19.522], [8.882, 4.197, 13.179], [2.363, 5.929, 13.309], [9.711, 4.522, 14.717], [9.239, 7.819, 16.17], [8.434, 3.515, 16.259], [8.038, 6.905, 15.204], [1.564, 9.114, 18.841], [3.389, 1.616, 14.616], [7.975, 2.772, 13.01], [5.478, 8.878, 16.159], [1.16, 0.076, 13.244], [2.229, 0.132, 18.194], [10.154, 4.644, 12.103], [8.964, 0.67, 16.235], [5.198, 0.663, 17.898], [3.626, 2.156, 10.906], [5.174, 2.577, 19.653], [5.048, 2.283, 17.205], [3.053, 8.456, 15.056]]}, "run_times": ["melt and quench of 2 cells with the learned potential PET-MAD, 64 runs (164 atoms): 2,126 to 6,002 s each on 4 vCPUs (AMD EPYC, Intel Xeon).", "r²SCAN relaxation, 128 runs (164 atoms): 113 to 1,000 s each on 16 vCPUs (AMD EPYC, Intel Xeon).", "HSE06 single point, 4 runs (164 atoms): 379 to 558 s each on 16 vCPUs (AMD EPYC)."]}